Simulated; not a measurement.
{"formula": "Ag2ScInO4", "space_group": "P-3m1", "property": "point defect", "of": {"defect": "Sr on Ag's site"}, "method": {"name": "HSE06 supercell at one k-point, with the atoms held where r²SCAN left them after a search in PBEsol, and corrected for its size", "program": "VASP 6.6.1, with our DFT code for the band gap and the permittivities, and pydefect 0.10.1 for the correction"}, "notes": ["Charges from +1 to −1 were calculated, in a supercell of 72 atoms whose images lie 9.7 Å apart. There, at one mean-value k-point, away from Γ, VASP relaxed nine defect structures with PBEsol, and then, with r²SCAN, the best at each charge that the defect held. A relaxation stops, often at its first step in the second functional, once it is predicted to gain under 4 meV more in the first or 8 meV in the second, and that gain is counted. One that runs out of steps may have up to 50 meV left. The size correction (after Kumagai and Oba) uses a static permittivity of 7.9 to 11.8 by axis.", "Only the nearest neighbours are listed, so longer bonds may be left out.", "A shallow level's depth isn't the hybrid's own, since the model takes its mass and permittivity from the study in r²SCAN.", "The remaining notes are on the crystal's structure and ground state.", "r²SCAN puts Cu's and Ag's filled d levels too high, so such a compound's gap is typically 0.8 to 1.5 eV too narrow, and can close."], "caution": "Some of these results are doubtful; see the notes after them.", "values": {"host_band_gap_eV": 2.18, "stable_charges": [1, 0], "transition_levels": [{"charges": "+1/0", "above_valence_band_eV": 2.13, "below_conduction_band_eV": 0.05, "kind": "shallow donor"}]}, "structure": {"cell": {"a": 3.243, "c": 12.524}, "sites": [["Ag", "2d", "1/3", "2/3", 0.246], ["Sc", "1a", 0, 0, 0], ["In", "1b", 0, 0, 0.5], ["O", "2d", "1/3", "2/3", 0.0805], ["O", "2d", "1/3", "2/3", 0.4126]], "relaxed_in": "r²SCAN", "starting_structure": "a calculated one from the Open Quantum Materials Database"}, "ground_state": {"method": "r²SCAN", "program": "our DFT code", "energy_above_hull_meV_per_atom": 3, "magnetic_order": "none"}, "notes_on_the_results": {"notes": ["VASP then ran HSE06 on two of the defect's structures and on the perfect cell, with the atoms held. Those are the states that were stable in r²SCAN or might become so, and the hybrid hasn't tested any other charge. The valence-band top is the perfect cell's highest level, moved by r²SCAN's step from its k-point to the true top, and the gap of 2.2 eV is HSE06's by our DFT code.", "As the Fermi level rises through the gap, the defect's charge goes from +1 to 0. (+1/0) is shallow: no deeper state of its electron was found, and a hydrogen-like model with a calculated band mass of 0.4 free-electron masses binds it by roughly 0.052 eV. No negative state was found to be stable in the gap.", "Counting from the valence-band top, the study from r²SCAN's energies, in the same gap, has (+1/0) shallow, about 0.052 eV from the conduction-band bottom by a hydrogen-like model.", "At a charge of +1, it has 2 O at 2.32 Å, where Ag had 2 O at 2.08 Å, and lies 0.9 Å off the site.", "In HSE06 some of the charge is in a band at a charge of 0, so that state is left out.", "At a charge of −1 the extra electrons spread widely from each of the search's usual starting structures that settled in PBEsol, whose conduction band lies too low. So three distorted starting structures were relaxed again at a k-point where that band lies 0.80 eV higher. None gave a settled structure with those electrons localised in the gap. A DX centre isn't ruled out.", "These further numbers aren't settled. A state at a charge of 0 isn't counted, since some of the charge is in a band. If it is counted, then by HSE06's own states, at +1 and 0, (+1/0) lies 0.27 eV inside the conduction band. The energy of so spread an electron depends on the cell. At its one k-point, the perfect crystal's lowest empty level lies 0.58 eV above the conduction-band bottom, and the electron gains up to 0.13 eV by exchange with itself."], "on_the_method": {"known_error": "Twenty donors' levels were 0.13 eV from measured ones on average, but the eight deeper than 0.1 eV were 0.3 off and the worst 1.2."}}, "run_times": {"this_property": ["Our DFT code, r²SCAN single point (8 atoms, 98 k-points): 7 s on 4 vCPUs (Intel Xeon).", "Our DFT code, HSE06 single point with band energies (8 atoms, 225 k-points, bands at 2 k-points): 63 s on 16 vCPUs (AMD EPYC).", "Our DFT code, r²SCAN single point with band energies (8 atoms, 225 k-points, bands at 4 k-points): 7 s on 4 vCPUs (Intel Xeon).", "Our DFT code, r²SCAN DFPT Γ-point phonons, permittivity and Born charges with their ground state (8 atoms, 225 k-points, further k-points of its own for the field's response): 25 s on 16 vCPUs (AMD EPYC).", "pydefect, finite-size charge corrections, 8 runs: 2 to 3 s each on 4 vCPUs, summing to 18 s.", "Its runs, timed or not, include those on the perfect crystal, and the semilocal search for the defect's structures."]}}